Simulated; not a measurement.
{"subject": "A step of wet etching: the Ga–N bond of Ga(OH)₂(H₂O)–NHGa(OH)₂(H₂O), attacked in water by HF with H₃O⁺, with 3 further water molecules", "context": "The cluster is a free molecule that stands for one site of GaN, with no lattice to hold it. A metal starts with at most four neighbours here, fewer than it has in many solids, and so may react far more easily than its film. Its levels include its uptake of water, which is taken to be fast, so they aren't like for like with a nonmetal's. It can take up only the case's own few waters, which it shares with any second metal, so it may still have too few. The etchant is met in acidified HF. Clusters and etchants are crossed systematically, so this needn't be a workable etch, and one step's rate isn't a film's etch rate.", "cluster_smiles": "[OH][Ga]([OH])(<-[OH2])[NH:2][Ga:1]([OH])([OH])<-[OH2]", "etchant_smiles": "[FH:3].[OH3+]", "numbered_atoms": "1 is the centre, 2 leaves it, and 3 or an atom like it attacks. Protons on N, O, S and halogens are free to move, so the names are of the starting forms.", "total_charge": 1, "method": {"search": "A learned potential (OrbMol-v2), with a correction for the solvent that we fitted to DFT, searched at random for the complexes, intermediates and saddles, with protons passing directly or by way of the other molecules. It kept only paths on which the named etchant breaks the named bond, though a water may bind the centre too, and which leave the cluster's other bonds whole. So an attack by another of the molecules, on another bond or on a capping group may be faster. It also left out structures with a further bridge to a metal, which can be much lower. Most of that search ran on a quicker network that we taught to copy the potential, which then refined the lowest. A second search tried more of the waters on each metal, and other ways of sharing them and their protons, at the minima and saddles of the likelier paths, and a third did so again at those that then seemed to decide the barrier. DFT converged those that seemed clearly lower, and ωB97M-V chose among them. B3LYP-D4 binds each of a metal's ligands about 10 kJ/mol more weakly than ωB97M-V. That, and its liking for H₃O⁺, were then allowed for in choosing those forms, the paths and the side wells. All structures are closed shells, so no path by way of radicals, or of the solid's own electrons and holes, was searched.", "structures_and_vibrations": "B3LYP-D4 in PySCF, in a C-PCM continuum of water with SMD's radii (but at least 2 Å for metals), then converged the lowest candidates, followed each saddle downhill to both its ends by relaxations in short steps, and gave the vibrations, by differences of its forces. Its basis is def2-SVP on H to F, and def2-TZVP on heavier atoms without the main groups' f functions, with diffuse functions on N, chalcogens and halogens. Every structure, vibration and energy here is from DFT or beyond. ", "energies": "Final energies are single points by PySCF, in the def2-TZVPD basis with density fitting, in SMD's continuum of water at 25 °C, with SMD18's radii for Br and I and at least 2 Å for each metal. Elements past Kr have def2's scalar-relativistic core potentials, and there is no other relativity, no spin–orbit coupling and no counterpoise correction. The second continuum is C-PCM, with 1.2 times the van der Waals radii (1.32 Å for H, and at least 2.4 Å for metals) and no surface tensions. The values in a vacuum are on the same structures. There most ions with two or more negative charges don't bind their last electrons, which only the basis holds in. CCSD(T) is a composite estimate of its basis limit in a vacuum, with ωB97M-V's solvation energy added: Hartree–Fock in quadruple zeta, MP2's correlation extrapolated from triple and quadruple zeta (both by PySCF), and Psi4's DLPNO-CCSD(T) less its local MP2 in triple zeta, with its normal cut-offs, but for a tight one on pairs and looser ones on triples. The bases are jun-cc-pV(n+d)Z for H, B to F and Al to Cl, cc-pwCVnZ for the d block, and aug-cc-pwCVnZ less its highest diffuse shell for the heavier p block, with core potentials from Cu on. The d block's outer cores and the heavier p block's d shells are correlated, and other cores are frozen. On 14 small reactions of ours, the local approximation was 0.014 eV (0.6% of their mean size) from canonical CCSD(T) on average, and at most 0.04 eV (3%), and bound every complex a little too weakly.", "charges_and_bond_orders": "Charges, Wiberg's bond orders (both in intrinsic atomic orbitals) and frontier levels are ωB97M-V's in SMD. Atoms are numbered by their lines in that point's own structure, and angles are in degrees.", "free_energies": "A free energy adds to each method's energy the zero-point and thermal terms of a rigid rotor and harmonic oscillator, with Grimme's free-rotor entropy for soft modes, at 1 mol/L. Each state is the lowest arrangement that was found for it, with no symmetry number or entropy of conformers, so values are for one bond. Changes of conformer and of hydrogen bonds, the moves of protons away from an intermediate's centre or within the reactants' and products' complexes, and a metal's uptake of water are all taken to be fast.", "barriers_and_rates": "The barrier is the largest rise in free energy along the path, from the separate reactants, their complex, or any intermediate that is reached before that rise's top. B3LYP-D4, with estimated thermal terms, judges which minima off the path are so reached. But where such a minimum seemed deep enough to raise the barrier, and its way in lay within about 30 kJ/mol of that top, ωB97M-V at 25 °C settles it for all methods. Every method's barrier is along the path that is lowest by ωB97M-V, which needn't be its own lowest. Rates are Eyring's, with no tunnelling or recrossing. The continuum is that of pure water at 25 °C at every temperature, which is a rough stand-in for a hot or concentrated bath, and its own entropy is counted in the energy. Bringing molecules together costs a gas's entropy here, so a barrier from the separate reactants probably grows too fast with temperature, by roughly 15 kJ/mol in 100 K, and these rates give no reliable activation energy."}, "known_errors": "These calculations missed their check against measurements, in every method. On 31 measured rates of molecules in water, ωB97M-V's barriers are 13 kJ/mol (17%) off on average, which is over a hundredfold in rate. It orders 49 of 53 clearly different pairs of molecules' rates rightly, but its differences are about as far off as the measured ones are large. Against 19 etch rates of Si, Ge and their compounds, each taken as one site's barrier, it's 27 kJ/mol (30%) off, and orders only 16 of 21 clear pairs rightly, so it doesn't predict selectivities. Its 22 activation energies are 30 kJ/mol (51%) too low on average. No molecule tested an oxidation, fluoride's attack on Si, or any bond of Si or Ge but Si–O, and nothing tested HfO₂, ZrO₂, a low-k film or any III–V compound but AlN. For metals, ωB97M-V's barriers are 15 kJ/mol (29%) too low on average for eight exchanges on dissolved Al and Ga. Against nine etch rates of metals' oxides they are 44 (54%) too low, and order only 8 of 14 clear pairs rightly. In our own tests, three new searches in place of the one, with an earlier and less thorough way of following them up, moved 102 barriers by 4 kJ/mol (6%) on average, 13 of them by over 10, and by at most 26. Converging and vibrating the structures again in a triple-zeta basis on every atom moved 21 smaller cases' barriers by 1.2 kJ/mol (1.4%) on average, and by at most 4. The forces leave out the grid's response. Adding it, on a finer grid, moved 34 structures' free energies by 0.3 kJ/mol on average (0.4% of a typical barrier), and by at most 3.", "separate_reactants": {"about": "The zero of every level is the cluster alone at 1 mol/L, and the etchant together with its waters at 1 mol/L, each in the continuum. That leaves out the coming together of HF and H₃O⁺ from a dilute bath, whose free energy is +21 kJ/mol by ωB97M-V at 1 mol/L, from three waters round each. The cluster's form has NH₂(Ga)(Ga) and OH(Ga) in place of the named form's NH(Ga)(Ga) and OH₂(Ga), since none was found that is clearly lower by ωB97M-V. Its metal has taken up no more water there, so the other levels include any that it then binds.", "cluster": {"centre": "Ga6", "centre's_charge": 1.39, "centre's_neighbours": [{"atoms": "Ga6–N5", "group": "NH₂(Ga), which leaves", "length_ang": 1.963, "bond_order": 0.54, "charge": -0.96, "hydrogen_bonds_accepted": 0}, {"atoms": "Ga6–O7", "group": "OH₂", "length_ang": 1.975, "bond_order": 0.42, "charge": -0.71, "hydrogen_bonds_accepted": 0, "angle_from_the_leaving_atom": 96}, {"atoms": "Ga6–O8", "group": "OH", "length_ang": 1.833, "bond_order": 0.71, "charge": -0.95, "hydrogen_bonds_accepted": 0, "angle_from_the_leaving_atom": 109}, {"atoms": "Ga6–O9", "group": "OH", "length_ang": 1.825, "bond_order": 0.74, "charge": -0.92, "hydrogen_bonds_accepted": 0, "angle_from_the_leaving_atom": 119}], "highest_filled_eV": -10.765, "lowest_empty_eV": 0.337}, "etchant_with_its_waters": {"molecules": "HF + H₃O⁺ + 3 H₂O", "highest_filled_eV": -12.274, "imaginary_modes_counted_as_real_per_cm": ["30i"]}}, "mechanism": "binding first: the metal takes a new group, beside its waters or in place of one, and the bond breaks afterwards", "lowest_path_found": [{"point": "the reactants' complex", "molecules": "Ga₂H₁₅NO₈²⁺ + F⁻ + 2 H₂O", "free_energy_at_25_C_kJ_per_mol": {"ωB97M-V": -57.4, "PBE0-D3(BJ)": -44.4, "r²SCAN-D4": -57.9, "LC-ωPBE-D3(BJ)": -47.6, "ωB97M-V in C-PCM": -63.3}, "energy_without_thermal_terms_by_ωB97M-V_kJ_per_mol": -147.0, "centre": "Ga6", "centre's_charge": 1.32, "centre's_neighbours": [{"atoms": "Ga6–N5", "group": "NH₂(Ga), which leaves", "length_ang": 2.002, "bond_order": 0.53, "charge": -0.94, "hydrogen_bonds_accepted": 0}, {"atoms": "Ga6–O8", "group": "OH₂", "length_ang": 2.017, "bond_order": 0.41, "charge": -0.72, "hydrogen_bonds_accepted": 0, "angle_from_the_leaving_atom": 89}, {"atoms": "Ga6–O9", "group": "OH₂", "length_ang": 2.024, "bond_order": 0.4, "charge": -0.7, "hydrogen_bonds_accepted": 0, "angle_from_the_leaving_atom": 173}, {"atoms": "Ga6–O11", "group": "OH₂", "length_ang": 2.025, "bond_order": 0.39, "charge": -0.69, "hydrogen_bonds_accepted": 0, "angle_from_the_leaving_atom": 95}, {"atoms": "Ga6–O13", "group": "OH₂", "length_ang": 2.082, "bond_order": 0.35, "charge": -0.67, "hydrogen_bonds_accepted": 0, "angle_from_the_leaving_atom": 91}, {"atoms": "Ga6–O14", "group": "OH₂", "length_ang": 2.008, "bond_order": 0.41, "charge": -0.71, "hydrogen_bonds_accepted": 0, "angle_from_the_leaving_atom": 99}]}, {"point": "saddle 1", "what": "Between the two ends of its descents, Ga6–F10 forms.", "unstable_mode_per_cm": "101i", "that_mode_mostly_changes": ["Ga6–F10"], "free_energy_at_25_C_kJ_per_mol": {"ωB97M-V": -25.0, "PBE0-D3(BJ)": -13.8, "r²SCAN-D4": -25.1, "LC-ωPBE-D3(BJ)": -12.6, "ωB97M-V in C-PCM": -17.8}, "energy_without_thermal_terms_by_ωB97M-V_kJ_per_mol": -123.3, "centre": "Ga6", "centre's_charge": 1.35, "centre's_neighbours": [{"atoms": "Ga6–N5", "group": "NH₂(Ga), which leaves", "length_ang": 1.968, "bond_order": 0.53, "charge": -0.94, "hydrogen_bonds_accepted": 0}, {"atoms": "Ga6–O7", "group": "OH", "length_ang": 1.875, "bond_order": 0.61, "charge": -0.88, "hydrogen_bonds_accepted": 1, "angle_from_the_leaving_atom": 99}, {"atoms": "Ga6–O8", "group": "OH", "length_ang": 1.831, "bond_order": 0.73, "charge": -0.93, "hydrogen_bonds_accepted": 0, "angle_from_the_leaving_atom": 121}, {"atoms": "Ga6–O9", "group": "OH₂", "length_ang": 1.959, "bond_order": 0.44, "charge": -0.7, "hydrogen_bonds_accepted": 0, "angle_from_the_leaving_atom": 116}, {"atoms": "Ga6–F10", "group": "F", "length_ang": 2.574, "bond_order": 0.15, "charge": -0.66, "hydrogen_bonds_accepted": 2, "angle_from_the_leaving_atom": 80}]}, {"point": "intermediate 1", "what": "an intermediate with the bond whole, and a new group other than water on the metal", "molecules": "Ga₂H₁₃NO₇F⁺ + 3 H₂O", "free_energy_at_25_C_kJ_per_mol": {"ωB97M-V": -75.1, "PBE0-D3(BJ)": -58.7, "r²SCAN-D4": -71.0, "LC-ωPBE-D3(BJ)": -60.8, "ωB97M-V in C-PCM": -84.9}, "energy_without_thermal_terms_by_ωB97M-V_kJ_per_mol": -166.4, "centre": "Ga6", "centre's_charge": 1.34, "centre's_neighbours": [{"atoms": "Ga6–N5", "group": "NH₂(Ga), which leaves", "length_ang": 2.014, "bond_order": 0.5, "charge": -0.94, "hydrogen_bonds_accepted": 0}, {"atoms": "Ga6–O8", "group": "OH₂", "length_ang": 2.054, "bond_order": 0.37, "charge": -0.71, "hydrogen_bonds_accepted": 0, "angle_from_the_leaving_atom": 91}, {"atoms": "Ga6–O9", "group": "OH₂", "length_ang": 2.054, "bond_order": 0.37, "charge": -0.69, "hydrogen_bonds_accepted": 0, "angle_from_the_leaving_atom": 97}, {"atoms": "Ga6–F10", "group": "F", "length_ang": 1.859, "bond_order": 0.53, "charge": -0.66, "hydrogen_bonds_accepted": 0, "angle_from_the_leaving_atom": 173}, {"atoms": "Ga6–O12", "group": "OH₂", "length_ang": 2.056, "bond_order": 0.37, "charge": -0.7, "hydrogen_bonds_accepted": 0, "angle_from_the_leaving_atom": 89}, {"atoms": "Ga6–O14", "group": "OH₂", "length_ang": 2.086, "bond_order": 0.35, "charge": -0.69, "hydrogen_bonds_accepted": 0, "angle_from_the_leaving_atom": 88}]}, {"point": "held point 1", "what": "No lower saddle was found for this part, in which Ga6–N5 breaks. In its place this is the structure relaxed with N5–Ga6 held apart, from which DFT falls to the bonded side when it's let go.", "force_left_on_that_bond_eV_per_ang": 0.1, "free_energy_at_25_C_kJ_per_mol": {"ωB97M-V": -6.9, "PBE0-D3(BJ)": 6.3, "r²SCAN-D4": -1.5, "LC-ωPBE-D3(BJ)": 7.2, "ωB97M-V in C-PCM": -21.0}, "energy_without_thermal_terms_by_ωB97M-V_kJ_per_mol": -76.9, "centre": "Ga6", "centre's_charge": 1.45, "centre's_neighbours": [{"atoms": "Ga6–N5", "group": "NH₂(Ga), which leaves", "length_ang": 3.527, "bond_order": 0.05, "charge": -1.01, "hydrogen_bonds_accepted": 0}, {"atoms": "Ga6–O7", "group": "OH", "length_ang": 1.839, "bond_order": 0.66, "charge": -0.87, "hydrogen_bonds_accepted": 1, "angle_from_the_leaving_atom": 70}, {"atoms": "Ga6–O8", "group": "OH", "length_ang": 1.857, "bond_order": 0.6, "charge": -0.82, "hydrogen_bonds_accepted": 2, "angle_from_the_leaving_atom": 76}, {"atoms": "Ga6–O9", "group": "OH₂", "length_ang": 1.909, "bond_order": 0.49, "charge": -0.72, "hydrogen_bonds_accepted": 0, "angle_from_the_leaving_atom": 71}, {"atoms": "Ga6–F10", "group": "F", "length_ang": 1.82, "bond_order": 0.58, "charge": -0.63, "hydrogen_bonds_accepted": 0, "angle_from_the_leaving_atom": 174}]}, {"point": "the products' complex", "molecules": "GaH₁₂NO₅²⁺ + GaH₃O₃F⁻ + 2 H₂O", "free_energy_at_25_C_kJ_per_mol": {"ωB97M-V": -90.2, "PBE0-D3(BJ)": -73.3, "r²SCAN-D4": -88.7, "LC-ωPBE-D3(BJ)": -74.8, "ωB97M-V in C-PCM": -99.4}, "energy_without_thermal_terms_by_ωB97M-V_kJ_per_mol": -181.8, "centre": "Ga6", "centre's_charge": 1.43, "centre's_neighbours": [{"atoms": "Ga6–N5", "group": "NH₃(Ga), which leaves", "length_ang": 5.871, "bond_order": 0, "charge": -0.77, "hydrogen_bonds_accepted": 0}, {"atoms": "Ga6–O8", "group": "OH", "length_ang": 1.853, "bond_order": 0.65, "charge": -0.89, "hydrogen_bonds_accepted": 1}, {"atoms": "Ga6–O9", "group": "OH", "length_ang": 1.868, "bond_order": 0.59, "charge": -0.84, "hydrogen_bonds_accepted": 2}, {"atoms": "Ga6–F10", "group": "F", "length_ang": 1.827, "bond_order": 0.58, "charge": -0.64, "hydrogen_bonds_accepted": 0}, {"atoms": "Ga6–O14", "group": "OH", "length_ang": 1.862, "bond_order": 0.6, "charge": -0.85, "hydrogen_bonds_accepted": 2}]}], "barrier": {"at_25_C_kJ_per_mol": {"ωB97M-V": 68.2, "PBE0-D3(BJ)": 65.0, "r²SCAN-D4": 69.5, "LC-ωPBE-D3(BJ)": 68.0, "ωB97M-V in C-PCM": 63.9}, "range_over_the_methods_kJ_per_mol": 5.6, "that_range_as_percent_of_ωB97M-V's_barrier": 8, "by_ωB97M-V_it_runs": "from intermediate 1 to held point 1", "its_parts_by_ωB97M-V_kJ_per_mol": {"energy_in_a_vacuum": 82.5, "the_continuum": 6.9, "zero_point_energy": -14.0, "thermal_enthalpy": 3.2, "minus_T_times_entropy": -10.5}, "the_same_rise_by_the_structures'_B3LYP-D4_kJ_per_mol": 67.6}, "rates": [{"celsius": 25, "barrier_by_ωB97M-V_kJ_per_mol": 68.2, "log10_of_the_rate_per_second_with_1_mol_per_L_of_etchant_with_its_parts_together": {"ωB97M-V": 0.8, "PBE0-D3(BJ)": 1.4, "r²SCAN-D4": 0.6, "LC-ωPBE-D3(BJ)": 0.9, "ωB97M-V in C-PCM": 1.6}}, {"celsius": 80, "barrier_by_ωB97M-V_kJ_per_mol": 66.9, "log10_of_the_rate_per_second_with_1_mol_per_L_of_etchant_with_its_parts_together": {"ωB97M-V": 3.0, "PBE0-D3(BJ)": 3.5, "r²SCAN-D4": 2.8, "LC-ωPBE-D3(BJ)": 3.0, "ωB97M-V in C-PCM": 3.6}}], "net_reaction": {"about": "That bond's reaction with the neutral reagent, between separate molecules in the continuum with no explicit water, each at 1 mol/L but for water, which is pure. The form of [OH][Ga]([OH])(<-[OH2])[NH][Ga]([OH])([OH])<-[OH2] that is used has NH₂(Ga)(Ga) and OH(Ga) in place of the named form's NH(Ga)(Ga) and OH₂(Ga), since none was found that is clearly lower by ωB97M-V. The form of [NH2][Ga]([OH])([OH])<-[OH2] that is used has NH₃(Ga) and OH(Ga) in place of the named form's NH₂(Ga) and OH₂(Ga), since none was found that is clearly lower by ωB97M-V. Against eight measured equilibria, ωB97M-V's net reactions are 28 kJ/mol (109%) too favourable for the four in which HF replaces a borate's OH, and 6 (47%) off on average for the rest. Against the NBS tables (Wagman et al., J. Phys. Chem. Ref. Data 11, Suppl. 2, 1982), ωB97M-V in SMD hydrates a lone HF 14 kJ/mol (43%) too weakly, and a water 4 kJ/mol (16%) too strongly, which by itself makes the side with HF too high.", "smiles": "F + [OH][Ga]([OH])(<-[OH2])[NH][Ga]([OH])([OH])<-[OH2] >> [NH2][Ga]([OH])([OH])<-[OH2] + [OH][Ga]([OH])(<-[OH2])[F]", "free_energy_at_25_C_kJ_per_mol": {"ωB97M-V": -54.0, "PBE0-D3(BJ)": -46.7, "r²SCAN-D4": -50.9, "LC-ωPBE-D3(BJ)": -52.5, "CCSD(T)": -53.6, "ωB97M-V in C-PCM": -43.9}, "energy_without_thermal_terms_by_ωB97M-V_kJ_per_mol": -31.6}, "starts_in_the_search": 9545, "doubts": ["Some of these results are doubtful; see the notes after them."], "series": ["M(OH)₂(H₂O)–NHM(OH)₂(H₂O), in which what changes is the element M", "Ga(OH)₂(H₂O)–NHGa(OH)₂(H₂O) with each etchant"], "structures_ang": {"the separate cluster": ["O -0.517 -1.581 -1.218", "Ga 0.485 -1.435 0.378", "O -0.716 -1.233 1.777", "O 1.844 -2.663 0.526", "N 1.234 0.393 0.251", "Ga -0.198 1.701 -0.057", "O -0.881 0.864 -1.710", "O -1.450 1.530 1.270", "O 0.253 3.384 -0.599", "H -0.039 -2.058 -1.913", "H -1.351 -1.961 1.838", "H 1.505 -3.556 0.693", "H -1.798 1.090 -1.943", "H 1.934 0.441 -0.496", "H -0.809 -0.175 -1.631", "H -1.407 0.604 1.590", "H 0.181 4.025 0.124", "H 1.729 0.631 1.117"], "the reactants' complex": ["O -2.336 1.159 0.271", "Ga -1.347 0.920 1.851", "O -1.910 1.911 3.291", "O -1.157 -0.873 2.344", "N 0.453 1.276 1.146", "Ga 1.049 0.029 -0.303", "O -1.259 -3.008 -1.112", "O 1.017 -1.489 1.025", "O 1.858 -1.278 -1.620", "F 1.257 -3.461 -0.605", "O 1.136 1.466 -1.727", "O -1.066 2.848 -1.466", "O 3.049 0.440 0.106", "O -0.747 -0.420 -1.080", "H -3.298 1.088 0.362", "H -2.095 2.830 3.044", "H -1.798 -3.305 -0.364", "H -1.964 -1.397 2.241", "H 1.126 1.215 1.917", "H -0.333 -3.313 -0.911", "H 0.160 -1.433 1.557", "H 1.663 -2.242 -1.322", "H 1.514 -1.179 -2.523", "H -1.505 0.096 -0.677", "H -1.625 2.302 -0.856", "H 0.507 2.242 0.813", "H 0.299 2.041 -1.703", "H -1.589 2.953 -2.275", "H 1.064 -2.375 0.561", "H 3.311 0.456 1.043", "H 3.662 -0.173 -0.335", "H 1.892 2.069 -1.639", "H -0.990 -1.396 -1.057"], "saddle 1": ["O -0.969 0.047 -1.667", "Ga -1.349 -1.275 -0.270", "O -2.513 -2.618 -0.729", "O 0.176 -2.453 -0.978", "N -0.370 -0.981 1.409", "Ga 0.763 0.601 1.700", "O 2.434 -0.248 1.684", "O 0.643 1.578 3.244", "O 1.037 1.757 0.142", "F -1.558 1.711 1.627", "O 1.664 0.355 -2.018", "O -2.830 -0.064 0.483", "O -1.323 2.553 -0.754", "O 2.624 -1.636 -0.522", "H -0.007 0.095 -1.929", "H -3.424 -2.384 -0.501", "H 1.133 -2.186 -0.816", "H 3.167 0.371 1.813", "H 0.238 -1.790 1.574", "H 2.646 -1.138 0.357", "H -0.235 1.994 3.226", "H 0.232 2.229 -0.208", "H 1.408 1.279 -0.656", "H -1.663 3.403 -1.068", "H 2.194 -0.402 -1.663", "H 2.138 0.715 -2.783", "H -1.058 -0.999 2.170", "H -3.443 0.313 -0.168", "H -2.400 0.717 0.992", "H -1.606 2.425 0.195", "H -1.229 0.980 -1.434", "H 0.104 -2.700 -1.914", "H 3.375 -2.247 -0.538"], "intermediate 1": ["O 1.203 1.020 2.320", "Ga -0.534 0.475 1.860", "O -0.760 -1.385 1.822", "O -1.879 1.256 2.835", "N -0.471 0.782 -0.072", "Ga 0.998 -0.104 -1.127", "O 1.987 3.069 0.654", "O 0.364 -1.959 -0.514", "O 2.375 -0.235 0.391", "F 2.259 -0.841 -2.276", "O -3.096 -1.687 0.412", "O 1.707 1.763 -1.615", "O -1.930 -2.091 -1.978", "O -0.298 -0.121 -2.762", "H 1.432 0.953 3.259", "H -0.639 -1.844 2.666", "H 1.697 2.423 1.345", "H -1.696 2.192 3.008", "H -0.448 1.789 -0.258", "H 1.390 3.827 0.741", "H -0.006 -1.904 0.417", "H 3.234 0.145 0.144", "H 2.081 0.234 1.238", "H -1.019 -0.796 -2.628", "H 2.556 1.729 -2.084", "H -1.359 0.458 -0.467", "H -3.650 -2.404 0.755", "H 1.852 2.328 -0.790", "H -0.398 -2.256 -1.070", "H -2.348 -2.786 -2.507", "H -2.482 -1.976 -1.156", "H -2.300 -1.663 1.001", "H 0.175 -0.390 -3.567"], "held point 1": ["O -4.070 -1.418 0.714", "Ga -2.338 -0.823 0.504", "O -2.339 0.408 -1.086", "O -1.934 -2.388 -0.838", "N -0.685 -1.093 1.320", "Ga 1.255 -0.196 -1.486", "O 0.434 -1.816 -1.774", "O 0.097 1.240 -1.272", "O 2.391 -0.329 0.043", "F 2.403 0.172 -2.850", "O 1.943 1.187 2.087", "O -0.369 2.310 1.165", "O -2.628 0.959 1.628", "O 4.965 -0.203 -0.411", "H -4.567 -0.853 1.322", "H -2.598 -0.036 -1.910", "H -2.576 -2.501 -1.557", "H -1.039 -2.209 -1.272", "H -0.377 -2.064 1.345", "H 0.637 -2.175 -2.651", "H 0.253 1.927 -1.940", "H 3.382 -0.282 -0.149", "H 2.195 0.261 0.853", "H 5.354 -1.078 -0.574", "H 1.773 0.657 2.882", "H -0.586 -0.699 2.254", "H 1.087 1.642 1.885", "H -0.400 3.278 1.124", "H -0.171 2.000 0.241", "H -3.401 1.479 1.355", "H -1.836 1.558 1.510", "H -1.406 0.781 -1.244", "H 5.150 0.304 -1.219"], "the products' complex": ["O 1.312 -0.058 0.750", "Ga -0.286 -1.320 0.965", "O -1.513 0.359 0.858", "O -2.141 -2.304 1.248", "N -0.242 -1.056 3.002", "Ga 0.247 1.990 -1.993", "O 1.667 -1.764 -2.385", "O 0.203 3.397 -0.789", "O 1.691 0.838 -1.714", "F 0.299 2.608 -3.712", "O 0.217 2.269 1.628", "O 0.676 -2.924 1.079", "O -0.594 -1.495 -1.031", "O -1.270 0.943 -1.731", "H 1.126 0.805 1.196", "H -1.060 1.123 1.300", "H -2.909 -1.847 0.865", "H -2.147 -3.198 0.866", "H -0.373 -1.956 3.472", "H 1.543 -1.917 -3.334", "H 0.912 4.039 -0.945", "H 1.510 0.207 -0.200", "H 2.545 1.293 -1.777", "H -0.971 -0.427 3.350", "H -1.592 0.660 -0.090", "H 0.243 2.811 0.787", "H 0.867 -3.298 0.207", "H 0.306 2.882 2.372", "H -2.019 1.175 -2.300", "H -0.909 -0.639 -1.440", "H 0.235 -1.732 -1.541", "H 1.770 -0.782 -2.282", "H 0.656 -0.681 3.322"]}, "notes_on_the_results": {"doubts": ["The highest point of the climb is held point 1, and no saddle, so the barrier is only a rough one."]}, "run_times": ["search by a learned potential (OrbMol-v2) plus a model of solvation (33 atoms): 854 s on 32 vCPUs (AMD EPYC).", "convergence of saddles, with the descents to their ends, by B3LYP-D4 in C-PCM water, in PySCF, 4 runs (33 atoms): 577 to 1,141 s each on 16 vCPUs (AMD EPYC, Intel Xeon).", "relaxation of the lowest candidates by B3LYP-D4 in C-PCM water, in PySCF, 7 runs (33 atoms): 165 to 1,130 s each on 16 vCPUs (AMD EPYC, Intel Xeon).", "search by a learned potential (OrbMol-v2) plus a model of solvation, 11 runs (11 to 33 atoms): 32 to 1,174 s each on 16 vCPUs (AMD EPYC, Intel Xeon).", "vibrations by B3LYP-D4 in C-PCM water, in PySCF, 8 runs (33 atoms): 1,160 to 1,498 s each on 32 vCPUs (AMD EPYC, Intel Xeon).", "def2-TZVPD single points in PySCF, in four functionals in SMD water, and in ωB97M-V also in C-PCM and a vacuum, 12 runs (33 atoms): 924 to 1,742 s each on 8 vCPUs (AMD EPYC, Intel Xeon).", "relaxed scan of a bond by B3LYP-D4 in C-PCM water, in PySCF (33 atoms): 2,061 s on 16 vCPUs (AMD EPYC).", "relaxation of the lowest candidates by B3LYP-D4 in C-PCM water, in PySCF (18 atoms): 242 s on 8 vCPUs (Intel Xeon).", "vibrations by B3LYP-D4 in C-PCM water, in PySCF (18 atoms): 504 s on 16 vCPUs (AMD EPYC).", "relaxation of the lowest candidates by B3LYP-D4 in C-PCM water, in PySCF, 8 runs (2 to 15 atoms): 12 to 165 s each on 4 vCPUs (AMD EPYC, Intel Xeon).", "vibrations by B3LYP-D4 in C-PCM water, in PySCF, 4 runs (2 to 15 atoms): 7 to 311 s each on 4 vCPUs (AMD EPYC).", "search by a learned potential (OrbMol-v2) plus a model of solvation, 2 runs (2 to 9 atoms): 11 to 130 s each on 4 vCPUs (AMD EPYC).", "def2-TZVPD single points in PySCF, in four functionals in SMD water, and in ωB97M-V also in C-PCM and a vacuum, 5 runs (2 to 18 atoms): 11 to 418 s each on 4 vCPUs (AMD EPYC)."]}